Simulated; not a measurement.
{"formula": "Al3TiN4", "space_group": "Pm-3m", "property": "dilute substitutional solute", "of": {"solute": "Se"}, "method": {"name": "r²SCAN supercell, relaxed in a fixed cell and corrected for its strain", "program": "dft", "known_error": "In pure non-magnetic metals, plain r²SCAN missed 22 measured heats of solution by 0.13 eV on average and up to 0.5, 32 changes of volume by 0.6 Å³ and up to 3.8, with transition metals' the worst, and 18 bindings with a vacancy by 0.07 eV and up to 0.2, and all three heats at saturation were 0.3 to 0.7 eV too high; no compound was checked; no magnet was checked in this functional."}, "notes": ["One atom of Se took the place of one of N or Ti or Al in a ferromagnetic supercell of 96 atoms that repeats every 10.1 Å, and the atoms were relaxed in the fixed cell. Each of four unlike sites was calculated.", "No site between the atoms was calculated. Each relaxation kept its starting symmetry, so a lower form with less would have been missed. Zero-point motion and the entropy of vibrations are left out.", "An element's sites are numbered in the order in which the structure lists them."], "caution": "Some of these results are doubtful; see the notes after them.", "values": {"replaces": "N", "site": ["N", "1b", 0.5, 0.5, 0.5], "heat_of_solution_from_its_element_eV": 4.25, "chemical_potential_of_the_replaced_atom_for_that_heat_from_its_element_eV": -2.84, "heat_of_solution_at_saturation_eV": 5.86, "change_of_volume_Å3_per_solute_atom": 16.5}, "structure": {"cell": {"a": 4.109}, "sites": [["Al", "3c", 0, 0.5, 0.5], ["Ti", "1a", 0, 0, 0], ["N", "1b", 0.5, 0.5, 0.5], ["N", "3d", 0.5, 0, 0]], "relaxed_in": "r²SCAN", "starting_structure": "an ordered model of a disordered alloy, made by putting other elements into a structure from the Materials Project or the Crystallography Open Database and relaxing it with the learned potential PET-OMat"}, "ground_state": {"method": "r²SCAN", "program": "dft", "energy_above_hull_meV_per_atom": 293, "magnetic_order": "ferromagnetic", "kind_of_order_is_decided_in_this_method": false}, "notes_on_the_results": {"notes": ["Its heat of solution on N1 is 4.25 eV, counted from trigonal Se (space group P3_121). That is for the growth of the host that favours the solute most, with a chemical potential, counted from the element at 0 K, of −2.84 eV for N, in equilibrium with solid AlN from the Materials Project and solid AlTi₄N₃ from the Materials Project. It would be 4.73 eV on N2, 7.06 eV on Ti and 7.42 eV on Al, in the growth that favours each. So those differences aren't site preferences. In a growth in which the host is poorest in N, the Se prefers the site of N1 to that of Ti by 4.62 eV. In a growth in which the host is poorest in Ti, the Se prefers the site of N1 to that of Ti by 0.99 eV. In a growth in which the host is poorest in Al, the Se prefers the site of N1 to that of Ti by 0.99 eV. At saturation the heat on N1 is 5.86 eV, with chemical potentials, counted from the elements at 0 K, of −1.61 eV for Se and −2.84 eV for N, in equilibrium with solid AlN from the Materials Project, solid Ti₃Se₄ from the Materials Project and solid AlTi₄N₃ from the Materials Project. The higher that is, the less dissolves. The host lies 293 meV per atom above its competing phases, which set the chemical potentials. Its own atoms' are on average that much higher, and one element's may be several times that, which would shift the heats.", "Relaxing moves the nearest atoms: 6 Al by 0.24 Å outwards on average. By the cell's stress and the host's bulk modulus, each atom of Se would swell the crystal by 16.5 Å³, or 191% of a mean atom's volume. For the fixed cell's strain, 0.18 eV has been taken off its energy there. For so large a misfit, larger cells changed the heats by up to 0.2 eV in our tests. No moment was put on the solute.", "The remaining notes are on the crystal's structure and ground state.", "The magnetic order is undecided, since the lowest states are too close to rank with confidence. DFT often gives a metal weak moments that the real one lacks, so this one's may not be real."]}, "run_times": {"this_property": ["Choice of a supercell: 2 s on 16 vCPUs (AMD EPYC).", "r²SCAN single point, 6 runs (8 atoms, 2,304 k-points, spin-polarised): 57 to 65 s each on 4 vCPUs, summing to 6.1 min.", "r²SCAN single point, 5 runs (96 atoms, 192 k-points): from 2.3 min to 9.7 min (spin-polarised) on 16 vCPUs (AMD EPYC), summing to 30 min.", "r²SCAN relaxation in a fixed cell, 15 runs (96 atoms, 3×3×3 k-mesh, spin-polarised): from 65 s (5 steps) to 3.0 min (6 steps) on 16 vCPUs (AMD EPYC), summing to 24 min.", "Together these used 15 vCPU-hours.", "Its runs, timed or not, include those on the perfect crystal, but not any shared ones behind its elements' energies and its competing phases."]}}